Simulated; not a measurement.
{"step": "RhCl(PF3)2* + H* → Rh(PF3)2* + HCl*", "covered_by": "H*, 20 in the cell, or 12.7 a nm²", "face": "Rh(111)", "about": "Part of a network of reactions for the thermal atomic layer deposition of Rh on itself. The slab was cut from the crystal at rev-vdW-DF2's lattice (a = 3.811 Å), and is 6.6 Å thick, with its lowest 50% of atoms held. In rev-vdW-DF2's tests of this slab with Cl, CO and an adatom, a finer k-mesh than the energies' moved an energy of adsorption by up to 0.01 eV (0.6%), a wider cell (where the site was the same) by 0.04 eV (2.1%), and more held layers by 0.06 eV (3.0%), where the percentages are of those energies' mean size. The clean slab has no moment in rev-vdW-DF2, but r²SCAN+rVV10 has a magnetic state that is 3 meV an atom lower, which isn't used.", "method": "Plane-wave PAW DFT in our DFT code. rev-vdW-DF2 made the structures and vibrations, from starts that learned potentials proposed, and r²SCAN+rVV10, optB88-vdW and RPBE are single points on those structures. optB88-vdW is close kin to rev-vdW-DF2, so their agreement shows little. RPBE has no dispersion, so it binds large fragments too weakly, to the slab and to each other. A star marks what is adsorbed. Energies are electronic, with no zero-point energy unless they say so. PET-MAD ran with D3 dispersion. The slab is Rh100, with its lowest 50 atoms held, in a cell of 1.57 nm² by 25 Å, with a dipole correction. Its k-mesh is 2×2 shifted for structures and 3×3 for energies, which are extrapolated from a Gaussian smearing of 0.2 eV. Each energy had a search for lower electronic states. rev-vdW-DF2's also tested for a magnet, and the other methods have spin only where it found one. In a bond or a structure the slab's atoms are marked (s) and the layer's (l), and z is from the slab's highest atom under the layer alone. Atoms count as bonded within 1.22 times the sum of their covalent radii plus 0.1 Å, and hollows of different stacking aren't told apart. Wavenumbers are with the slab held still, so by the reduced mass the stretch of a bond to one of its atoms is too low, by up to about half where that atom is much the lighter. The layer is held still too, so the stretch of a heavy atom's bond to one of its light atoms can be several times too low. The layer's copies are spectators, and whatever the equation names is added to them. Every structure has that same count, which stay whole on the slab but are arranged anew, and its energy is taken against the layer alone, as its own search arranged it, which needn't be the lowest way. What is added can squeeze the spectators into the rest of a small cell, which can cost more than on a wide face at this coverage. Only a metal atom that is added, bare or in a complex, may bond to spectators, and not if one of its ligands is their like. Any other bond to one counts as another species, and so as another step. Whether such a layer would form, or last at a process's temperature, isn't tested here. Each reactant and product is at its lowest found, in a cell of its own with the whole layer. But RhCl(PF3)2* was sought by landing the free molecule, so a lower form may lie behind a barrier. A path may pass through such a form, and the values still count from the given one.", "the_layer_alone_in_rev-vdW-DF2": {"copies_by_their_bonds": {"H to 3 Rh": 20}}, "search": "The learned potential PET-MAD began 18 scans and 40 guesses with the bonds half made, tried tops in 32 further arrangements of the spectators, and refined the lowest. DFT tried 3 of its lowest paths, and a lower one may exist. Moves between sites, of the spectators too, are taken to be faster than the step.", "known_errors": ["Against 15 barriers of small molecules on Ru, Rh, Ir and NiAl, derived from measurements (three are those of functionals that match molecular beams, one of them RPBE), the mean absolute error was 0.41 eV (46% of the mean size) in rev-vdW-DF2, 0.50 (55%) in r²SCAN+rVV10, 0.35 (39%) in optB88-vdW and 0.16 (18%) in RPBE. On average rev-vdW-DF2 put the 7 from the gas 0.56 eV (77%) too low, the 5 splittings on the surface 0.29 eV (31%) too low and the 3 recombinations 0.28 eV (22%) too high. In rev-vdW-DF2, 29 differences between them of over 0.2 eV (0.87 on average) were 58% off, and 86% had the right sign. So rev-vdW-DF2 missed our pass mark (0.2 eV and 25%, with differences under 50% off and 85% right in sign). RPBE met it. Trends between faces are barely tested. No measured case had a halogen, a precursor or a large ligand, or was on Mo or a silicide.", "In all 26 whole reactions that were checked against tabulated enthalpies (of metal halides, carbonyls and RuO₄), all four methods put the way from the gaseous precursor to the film too far uphill, by a mean 1.6 to 1.9 eV a molecule (47% to 57% of the mean size). Their spread doesn't show this error, and how it's shared among the steps is unknown.", "That check is of clean faces. Among spectators only two values were checked, water's binding among O on Ru and CO's barrier to burning among O on Rh (with 0.44 of a layer, against the measured 0.5), and the mean absolute error was 0.18 eV (20% of the mean size) in rev-vdW-DF2, 0.33 (37%) in r²SCAN+rVV10, 0.18 (21%) in optB88-vdW and 0.27 (30%) in RPBE. These are too few for a pass.", "A lower arrangement may exist. A fragment that is no step's reactant has seldom had such a start.", "Of 161 random states and tops on covered faces, a search twice as long from another seed found one lower by over 0.1 eV for 29 (18%), by 1.12 eV at most, and only a higher one for 25. It found one for 1 of the 2 that had none.", "In 14 random cases with no spin in the narrower cells, VASP's r²SCAN+rVV10 gave the saddles' heights over their two ends within 0.008 eV of this program's on average (1.0% of their mean size), and 0.04 eV at worst."], "outcome": "The top is a saddle that was converged on DFT's forces, with a negative curvature along its mode. DFT relaxations from its two sides gave the structures before and after it. Those could stop at 0.05 eV/Å, so either may be a shelf and no true minimum.", "top_above_the_reactants_eV": {"covered": {"rev-vdW-DF2": 1.24, "r²SCAN+rVV10": 1.46, "optB88-vdW": 1.18, "RPBE": 0.88, "range": "0.58 eV, 49% of their mean size (0.28 eV without RPBE)"}}, "rates": {"about": "By transition-state theory, at kT/h over the highest in free energy of the top and the two sides, with no tunnelling, diffusion or count of equivalent paths. Where two fragments meet, a constant is per site, and is to be multiplied by both coverages. The adsorbate's atoms vibrate harmonically on a rigid slab, with imaginary modes and those under 50 cm⁻¹ raised to that, which understates the entropy of what is loosely bound. They leave out the layer's own vibrations and the entropy of its arrangements. The products apart have no energy here, so no rise to them is counted.", "°C": [200, 300, 400], "forward": {"rev-vdW-DF2_zero_point_change_to_the_top_eV": -0.03, "rev-vdW-DF2_prefactor_over_the_top_at_300_°C_per_s": "5.2e+13", "log10_rate_constant_per_s": {"rev-vdW-DF2": [0.8, 3.1, 4.7], "r²SCAN+rVV10": [-1.6, 1.1, 3.1], "optB88-vdW": [1.4, 3.6, 5.2], "RPBE": [4.6, 6.3, 7.4], "range": [6.2, 5.2, 4.3], "range_without_RPBE": [3.0, 2.5, 2.1]}}}, "in_rev-vdW-DF2": {"apart": {"RhCl(PF3)2*": "Rh to 3 Rh; Cl to 1 Rh", "H*": "H to 3 Rh"}, "along_the_path": {"before": {"eV_against_the_top_on_the_structures_mesh": -0.8, "parting_Rh1–Cl2_Å": 2.42, "forming_Cl2–H11_Å": 2.57, "bonded": "Rh to 3 Rh; Cl to 1 Rh; H to 3 Rh; Rh to a spectator's H"}, "top": {"eV_against_the_top_on_the_structures_mesh": 0.0, "parting_Rh1–Cl2_Å": 3.13, "forming_Cl2–H11_Å": 1.35, "bonded": "Rh to 3 Rh; Rh to a spectator's H"}, "after": {"eV_against_the_top_on_the_structures_mesh": -0.06, "parting_Rh1–Cl2_Å": 3.93, "forming_Cl2–H11_Å": 1.32, "bonded": "Rh to 4 Rh; Rh to a spectator's H"}}, "at_the_top": {"bonds_to_the_slab_Å": {"Rh1–Rh(s)": [2.6, 2.63, 2.8]}, "own_bonds_Å": {"Rh1–P4": 2.19, "F3–P4": 1.58, "P4–F5": 1.58, "P4–F6": 1.58, "Rh1–P8": 2.2, "F7–P8": 1.57, "P8–F9": 1.58, "P8–F10": 1.58, "Cl2–H11": 1.35}, "bader_charge_e": 0.07, "bader_charges_e": {"Rh1": -0.01, "Cl2": -0.32, "F3": -0.8, "P4": 2.44, "F5": -0.79, "F6": -0.8, "F7": -0.79, "P8": 2.45, "F9": -0.8, "F10": -0.79}, "work_function_eV": {"the_layer_alone": 5.44, "with_it": 5.6}, "wavenumbers_cm-1": "24i 17 22 36 39 45 52 69 73 77 91 126 171 180 190 208 228 256 279 328 342 347 351 361 479 494 794 814 818 823 830 853 2084", "to_the_nearest_spectators_Å": ["Rh1–H(l) 2.00", "F3–H(l) 2.74", "F6–H(l) 2.78"]}}, "notes": ["Some of the clean face's values are from a cell of another width.", "The clean face's top is no saddle."], "doubts": ["Some of these results are doubtful; see the notes after them."], "notes_on_the_results": {"doubts": ["On PET-MAD 12 of 64 starts of RhCl(PF3)2* on the clean face broke up, so it may split as it lands. Its state is only the lowest that stayed whole."]}, "run_times": ["a search for a fragment's layers with the learned potential PET-MAD (137 atoms): 1,607 s on 16 vCPUs (AMD EPYC).", "anneals by molecular dynamics, and relaxations with a learned potential, and not DFT (120 atoms): 125 s on one shared H100.", "relaxations with a learned potential, and not DFT (120 atoms): 1 s on one shared H100.", "rev-vdW-DF2 relaxation of a slab in our DFT code, 4 runs (120 atoms): 61 to 103 s each on 16 vCPUs (AMD EPYC).", "rev-vdW-DF2 single point on a slab in our DFT code, with a search for lower electronic states, 4 runs (120 to 131 atoms): 41 to 1,459 s each on 16 vCPUs (AMD EPYC, Intel Xeon).", "a search for a fragment's poses with the learned potential PET-MAD (110 atoms): 782 s on 16 vCPUs (AMD EPYC).", "a search for a step's saddles with the learned potential PET-MAD, 2 runs (111 to 131 atoms): 3,940 to 4,428 s each on 16 vCPUs (AMD EPYC, Intel Xeon).", "a search for a fragment's poses among spectators with the learned potential PET-MAD (130 atoms): 1,088 s on 16 vCPUs (AMD EPYC).", "rev-vdW-DF2 search for a saddle and its ends in our DFT code, with the learned potential PET-MAD choosing the steps (131 atoms): 4,104 s on 16 vCPUs (Intel Xeon).", "r²SCAN+rVV10 single point on a slab in our DFT code, with a search for lower electronic states, 2 runs (120 to 131 atoms): 307 to 610 s each on 16 vCPUs (AMD EPYC).", "optB88-vdW single point on a slab in our DFT code, with a search for lower electronic states, 2 runs (120 to 131 atoms): 83 to 234 s each on 16 vCPUs (AMD EPYC, Intel Xeon).", "RPBE single point on a slab in our DFT code, with a search for lower electronic states, 2 runs (120 to 131 atoms): 66 to 183 s each on 16 vCPUs (AMD EPYC, Intel Xeon).", "rev-vdW-DF2 force constants of an adsorbate by finite differences in our DFT code, 2 runs (131 atoms): 2,033 to 3,767 s each on 16 vCPUs (Intel Xeon)."]}